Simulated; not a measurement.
{"title": "Sb dissolved in Rh", "series": ["Guests in Rh, on the host's site", "Sb in elemental metals, on the host's site"], "method": "Plane-wave PAW DFT in our DFT code, in a neutral periodic cell of the ideal crystal, of fixed size, at 0 K, with no zero-point energy or spin–orbit coupling. The learned potential PET-OMat-S 1.0 proposed starting structures, and gives none of the values. r²SCAN relaxed them with quicker settings: a 2×2×2 k-mesh, a smearing of 0.2 eV, coarser grids, larger cores for a host's late metals, and plane waves that fade out around 390 eV. r²SCAN's energies are single points at those structures, on a 6×6×6 mesh (interpolated from a coarser one) with that cutoff at 450 eV and a search for lower electronic and magnetic states, and are extrapolated from a smearing of 0.1 eV to none. PBEsol, RPBE and optB86b-vdW gave single points on the coarse mesh, with spin only where r²SCAN has moments and with those structures stretched to each one's own lattice, and take r²SCAN's correction for the mesh.", "definitions": "A solution energy is that of putting one guest atom in the crystal, and is positive where that costs energy. The guest comes from rhombohedral Sb. A removed host atom joins the host. A relaxation volume is by how much the defect would swell a free crystal, from the cell's pressure. The strain energy is roughly what that swelling would take off the solution energy, and hasn't been taken off. A route's highest saddle includes the making of any vacancy, and so is its activation energy in equilibrium, along its easiest direction. Routes and sites that aren't listed aren't compared, and may be lower.", "known_errors": "These solution energies haven't been checked against measurements. In metals, solutes' activation energies by vacancies were on average 6% off the measured ones, and their differences 74%. That misses our mark for the differences. In tests, a final mesh 1.6 times as dense moved 9 solution energies by 0.03 eV on average (0.9% of their size, and 0.06 eV at most). Cells of twice the size moved 15 solution energies by 0.05 eV on average (1.4% of their size, and 0.19 eV at most). VASP in our DFT code's place moved 9 solution energies by 0.01 eV on average (0.3% of their size, and 0.03 eV at most).", "host": {"name": "Rh", "structure": "face-centred cubic", "space_group": "Fm-3m (225)", "r²SCAN lattice constants, Å": [3.801, 3.801, 3.801], "r²SCAN bulk modulus, GPa": 280, "supercell": "108 sites, at least 11.4 Å from their images"}, "sites": {"on the Rh site": {"solution energy, eV": {"r²SCAN": -0.57, "PBEsol": -0.46, "RPBE": -0.45, "optB86b-vdW": -0.4}, "agreement": "r²SCAN, PBEsol, RPBE and optB86b-vdW put it from -0.57 to -0.40 eV, a spread of 30% of r²SCAN's value.", "in r²SCAN": {"guest's nearest atoms' distances, Å": {"Rh": [2.73, 2.73, 2.73, 2.73, 2.73, 2.73, 2.73, 2.73, 2.73, 2.73, 2.73, 2.73]}, "guest's Bader charge, e": 0.71, "guest's Bader volume, Å³": 14.7, "guest's moment, μB": 0.0, "relaxation volume, Å³": 5.5, "those distances in the perfect crystal, Å": {"Rh": [2.69, 2.69, 2.69, 2.69, 2.69, 2.69, 2.69, 2.69, 2.69, 2.69, 2.69, 2.69]}, "guest's distance from the site, Å": 0.0, "largest move of a host atom, Å": 0.04, "strain energy of the fixed cell, eV": 0.02, "atoms around the guest (x y z from it, Å)": "Rh 1.93 -1.93 0.00; Rh 1.93 1.93 0.00; Rh 0.00 1.93 1.93; Rh 0.00 1.93 -1.93; Rh 1.93 0.00 1.93; Rh 1.93 0.00 -1.93; Rh 0.00 -1.93 1.93; Rh 0.00 -1.93 -1.93; Rh -1.93 0.00 1.93; Rh -1.93 1.93 0.00; Rh -1.93 0.00 -1.93; Rh -1.93 -1.93 0.00"}}}, "compared": {"each route's highest saddle over the guest on its lowest site, eV": {"by vacancies": {"r²SCAN": 3.38, "PBEsol": 3.76, "RPBE": 3.11, "optB86b-vdW": 3.53}}}, "run_times": ["r²SCAN relaxation of the perfect supercell, in our DFT code (108 atoms): 53 s on 16 vCPUs (AMD EPYC).", "r²SCAN single points at the full cutoff, on the fine mesh with a search for lower electronic states, and on the coarse mesh, in our DFT code (108 atoms): 690 s on 16 vCPUs (AMD EPYC).", "single points in PBEsol, RPBE, optB86b-vdW, in our DFT code (108 atoms): 174 s on 8 vCPUs (AMD EPYC).", "relaxations of a reference crystal or molecule in each functional, in our DFT code, 4 runs (1 to 6 atoms): 6 to 57 s each on 8 vCPUs (AMD EPYC).", "a search for single sites' forms with the learned potential PET-OMat-S 1.0, which only proposes structures (108 atoms): 62 s on 4 vCPUs (AMD EPYC).", "r²SCAN relaxations of one site, in our DFT code (108 atoms): 92 s on 8 vCPUs (AMD EPYC).", "r²SCAN single points at the full cutoff, on the fine mesh with a search for lower electronic states, and on the coarse mesh, in our DFT code (108 atoms): 47 s on one H100.", "single points in PBEsol, RPBE, optB86b-vdW, in our DFT code (108 atoms): 15 s on one H100."]}